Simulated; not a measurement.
{"formula": "PbTiO3", "space_group": "P4mm", "property": "a dopant's or impurity's charge states, levels and formation energy", "of": {"defect": "K on Pb's site"}, "series": ["Guests on Pb's site in PbTiO3 (P4mm)", "K on Pb's site in different crystals"], "results": {"r²SCAN": {"method": {"name": "r²SCAN supercell at one k-point, searched from several starting structures in PBEsol, corrected for its size, and set against HSE06's band edges, with the energies of the states that are stable or nearly so from a larger supercell of 115 atoms", "program": "VASP 6.6.1 for the supercells and the alignment of the band edges, and our DFT code for the host's permittivities, gap in HSE06 and competing phases, with our own scripts for the search, the relaxations and the size correction", "known_error": "As it's run here, 23 levels of single acceptors were 0.20 eV from measured ones on average, or 48% of their mean depth, and mostly too deep. It gave no value for 1 more, which may be the harder ones. The tests of the method as it's run here weren't blind: the calculation, and our rules for which values count, were refined after results on those cases had been seen, though nothing was fitted to them. With earlier builds and no larger supercell, a blind test missed our pass mark on 15 acceptors, whose depths were 0.20 eV from measured ones on average (75% of the mean depth), and mostly too large. Formation energies were checked only for 8 interstitial 3d metals in Si, and were 0.43 eV (16%) from measured ones on average, and mostly too low.", "formation_energies": "They are VASP's, all lowered by 0.01 eV, which is our DFT code's difference from it on single points at a charge of −1, each with its own elements. That is because VASP's PAW files here are lighter."}, "values": {"host_band_gap_in_HSE06_eV": 3.06, "stable_charges": [0, -1], "transition_levels": [{"charges": "0/-1", "rests_on": "a hydrogen-like model with r²SCAN's band mass", "above_valence_band_eV": 0.01, "below_conduction_band_eV": 3.05, "kind": "shallow acceptor"}], "formation_energy_with_fermi_level_at_valence_band_top_eV": {"0": 1.1, "-1": 1.11}, "formation_energy_with_fermi_level_in_mid_gap_eV": -0.42, "growth_for_these_energies": {"favours_the_defect": "most", "chemical_potentials_from_elements_at_0_K_eV": {"K": -2.38, "Pb": -1.39}, "in_equilibrium_with": ["O₂ gas at 1000 K and 1 bar", "solid PbO from the Materials Project", "solid K₂Ti₃O₇ (structure by analogy)"]}}, "bader_charges": {"method": "Bader's partition of r²SCAN's density in our DFT code, on VASP's structures and spins, in units of e. They are usually much smaller than formal charges.", "by_the_cell's_charge": {"−1": {"guest": 0.84, "atom_that_it_replaces": 1.43, "nearest_neighbours": [{"element": "O", "count": 12, "mean_charge": -1.24, "in_the_perfect_crystal": -1.24}]}}}, "second_code": {"method": "Our DFT code repeated the stable states in r²SCAN as single points on VASP's structures and spins, with its own PAW files and its own energies of the elements. It then searched each for a lower electronic state, with the spin free and the atoms held. The structures, the band edges, any change in a larger supercell and any hydrogen-like estimate are taken from the first calculation, so those aren't checked.", "formation_energy_from_the_elements_in_mid_gap": {"VASP_eV": -1.39, "dft_eV": -1.4, "difference_as_percent": -0.9}, "search_by_charge": {"−1": "It found no state more than 0.05 eV lower."}}}, "HSE06": {"method": {"name": "HSE06 supercell at one k-point, with the atoms relaxed from where r²SCAN left them after a search in PBEsol, and corrected for its size, with r²SCAN's changes of energy in a larger supercell of 115 atoms", "program": "Our DFT code, after the semilocal runs in VASP 6.6.1, with our own scripts for the search, the relaxations and the size correction", "known_error": "As it's run here, 22 levels of single acceptors were 0.12 eV from measured ones on average, or 29% of their mean depth. It gave no value for 2 more, which may be the harder ones. The tests of the method as it's run here weren't blind: the calculation, and our rules for which values count, were refined after results on those cases had been seen, though nothing was fitted to them."}, "values": {"host_band_gap_eV": 3.12, "stable_charges": [0, -1], "transition_levels": [{"charges": "0/-1", "rests_on": "a hydrogen-like model with r²SCAN's band mass", "above_valence_band_eV": 0.0, "below_conduction_band_eV": 3.12, "kind": "shallow acceptor"}]}}, "DD-RSH-CAM": {"method": {"name": "DD-RSH-CAM supercell at one k-point, with the atoms relaxed from where r²SCAN left them after a search in PBEsol, and corrected for its size, with r²SCAN's changes of energy in a larger supercell of 115 atoms", "program": "Our DFT code, after the semilocal runs in VASP 6.6.1, with our own scripts for the search, the relaxations and the size correction", "known_error": "As it's run here, 20 levels of single acceptors were 0.53 eV from measured ones on average, or 122% of their mean depth, and mostly too deep. We count that as a miss. It gave no value for 4 more, which may be the harder ones. The tests of the method as it's run here weren't blind: the calculation, and our rules for which values count, were refined after results on those cases had been seen, though nothing was fitted to them."}, "values": {"host_band_gap_eV": 3.86, "stable_charges": [1, -1], "further_charges_may_be_stable": true, "transition_levels": [{"charges": "+1/-1", "above_valence_band_eV": 0.05, "below_conduction_band_eV": 3.81}]}}}, "agreement": "The functionals r²SCAN, HSE06 and DD-RSH-CAM agree that this defect can turn negative (an acceptor level), but not on whether it can also turn positive (a donor level): in r²SCAN and HSE06 it is stable at a charge of 0 and −1; in DD-RSH-CAM at +1 and −1. A level counts here however deep it is, and needn't dope the crystal. Further charges may be stable in DD-RSH-CAM. The one level that can be compared is (0/−1): r²SCAN and HSE06 make it shallow by the same hydrogen-like model, and differ by under 1% of the gap. These results aren't independent: the hybrids start from r²SCAN's structures and spins, or from each other's, and try no other charge, and r²SCAN takes HSE06's band edges.", "formation_energy_from_the_elements_in_mid_gap": {"about": "The guest comes from its element at 0 K, and any atom that it replaces returns to its own, so no compound limits their chemical potentials. The Fermi level is in the middle of HSE06's gap, and each method has its own lowest charge there. The elements have r²SCAN's structures and magnetic orders in each method, but for weak moments and moves worth under 0.05 eV, and any change that r²SCAN found in a larger supercell is added in each. Unless it's noted otherwise, the r²SCAN and rev-vdW-DF2 values are VASP's, shifted by our DFT code's difference from it on single points in r²SCAN. The HSE06 value comes from the same code and supercells as its levels, with no dispersion forces. The rev-vdW-DF2 value comes from single points in VASP on r²SCAN's structures and spins, at each charge within 0.5 eV of the lowest in r²SCAN. HSE06's and rev-vdW-DF2's formation energies haven't been checked against measurements.", "r²SCAN": {"program": "VASP, shifted towards our DFT code", "charge": -1, "energy_eV": -1.4}, "HSE06": {"program": "our DFT code", "charge": -1, "energy_eV": -1.4, "by_charge_with_fermi_level_at_valence_band_top_eV": {"−1": 0.16}}, "rev-vdW-DF2": {"program": "VASP, shifted towards our DFT code", "charge": -1, "energy_eV": -1.48}, "agreement": {"on_the_sign": "they agree", "spread_eV": 0.08, "spread_as_percent_of_the_mean_size": 6}}, "explaining_quantities": {"about": "These are for the first supercell, and the charges that came out stable, except those whose energy is only an estimate. Each functional relaxes from the last one's structure, and stops once it's predicted to gain under 8 meV more (16 in r²SCAN, after its first step), so distances may be a few hundredths of an Å off its own minimum, or still the last one's. One k-point can split bonds that should be equal, by as much as 6% for a soft centre in a narrow gap, and so a splitting of that size doesn't show a real distortion. A guest's move off its site may be false too. Orbitals are Kohn–Sham ones at the supercell's one k-point, which misses the band edges, and count from that functional's own valence-band top with no correction for the cell's charge, so they aren't transition levels. The nearest atoms needn't all be bonded.", "host_band_edges_on_r²SCAN's_structure_with_the_mean_potentials_aligned": {"r²SCAN": {"valence_band_top_eV": 0.0, "conduction_band_bottom_eV": 2.14}, "HSE06": {"valence_band_top_eV": -0.37, "conduction_band_bottom_eV": 2.69}}, "host_static_permittivity_in_r²SCAN_principal_values": [16.8, 52.2, 52.2], "r²SCAN": {"moments_and_shares": "within VASP's atomic spheres", "nearest_atoms_of_the_replaced_atom_Å": {"O": [2.48, 2.49, 2.49, 2.49, 2.8, 2.8, 2.81, 2.81]}, "by_charge": {"-1": {"no_atom_moved_in_this_functional": true, "nearest_atoms_Å": {"O": [2.77, 2.77, 2.78, 2.78, 2.79, 2.79, 2.79, 2.79, 3.23, 3.24, 3.24, 3.24]}, "guest_off_its_site_Å": 0.27, "largest_move_of_a_host_atom_Å": 0.11, "the_cell's_moment_μB": 0, "highest_filled_orbital": {"eV": -0.47, "percent_on_the_guest": 0}, "lowest_empty_orbital": {"eV": 2.16, "percent_on_the_guest": 0}}}}, "HSE06": {"moments_and_shares": "Hirshfeld's and Voronoi's, in our DFT code", "nearest_atoms_of_the_replaced_atom_Å": {"O": [2.46, 2.46, 2.46, 2.46, 2.82, 2.82, 2.82, 2.82]}, "by_charge": {"-1": {"nearest_atoms_Å": {"O": [2.75, 2.75, 2.75, 2.75, 2.78, 2.78, 2.79, 2.79, 3.25, 3.26, 3.26, 3.26]}, "guest_off_its_site_Å": 0.29, "largest_move_of_a_host_atom_Å": 0.11, "the_cell's_moment_μB": 0, "highest_filled_orbital": {"eV": -0.52, "percent_on_the_guest": 0}, "lowest_empty_orbital": {"eV": 3.16, "percent_on_the_guest": 0}}}}, "DD-RSH-CAM": {"moments_and_shares": "Hirshfeld's and Voronoi's, in our DFT code", "nearest_atoms_of_the_replaced_atom_Å": {"O": [2.45, 2.45, 2.45, 2.45, 2.83, 2.83, 2.83, 2.83]}, "by_charge": {"+1": {"nearest_atoms_Å": {"O": [2.71, 2.74, 2.77, 2.77, 2.77, 2.8, 2.82, 2.87, 3.16, 3.17, 3.18, 3.19]}, "guest_off_its_site_Å": 0.39, "largest_move_of_a_host_atom_Å": 1.34, "the_cell's_moment_μB": 0, "highest_filled_orbital": {"eV": -0.5, "percent_on_the_guest": 0}, "lowest_empty_orbital": {"eV": 3.83, "percent_on_the_guest": 0}}, "-1": {"nearest_atoms_Å": {"O": [2.74, 2.74, 2.74, 2.75, 2.79, 2.79, 2.79, 2.79, 3.27, 3.27, 3.27, 3.28]}, "guest_off_its_site_Å": 0.29, "largest_move_of_a_host_atom_Å": 0.11, "the_cell's_moment_μB": 0, "highest_filled_orbital": {"eV": -0.52, "percent_on_the_guest": 0}, "lowest_empty_orbital": {"eV": 3.89, "percent_on_the_guest": 0}}}}}, "structure": {"host": {"relaxed_in": "r²SCAN", "relaxed_by": "our DFT code", "cell": {"a": 3.842, "c": 4.483}, "sites": [["Pb", "1a", 0, 0, 0], ["Ti", "1b", 0.5, 0.5, 0.4515], ["O", "1b", 0.5, 0.5, 0.8398], ["O", "2c", 0.5, 0, 0.3487]], "starting_structure": "a measured one from the Crystallography Open Database"}, "defect_in_r²SCAN": {"supercell_vectors_Å": [[7.685, -3.842, 4.483], [3.842, 7.685, -4.483], [-3.842, 7.685, 4.483]], "the_16_nearest_atoms_from_the_guest_by_charge_Å": {"-1": [["O", 0.0, 1.97, 1.94], ["O", 0.0, -1.98, 1.94], ["O", -1.99, 0.0, 1.93], ["O", 1.98, 0.0, 1.95], ["O", -1.95, -1.95, -0.43], ["O", -1.96, 1.94, -0.42], ["O", 1.95, -1.95, -0.43], ["O", 1.95, 1.95, -0.43], ["O", -0.01, 1.91, -2.61], ["O", 0.0, -1.92, -2.61], ["O", -1.92, -0.01, -2.61], ["O", 1.92, 0.0, -2.62], ["Ti", -1.95, 1.92, -2.17], ["Ti", 1.92, 1.93, -2.19], ["Ti", -1.93, -1.93, -2.18], ["Ti", 1.93, -1.94, -2.19]]}}}, "notes": {"on all the methods": ["Charges from +1 to −1 were calculated, in a supercell of 60 atoms whose images lie 9.7 Å apart. There, at one mean-value k-point, away from Γ, VASP relaxed 25 defect structures with PBEsol, and then, with r²SCAN, the best at each charge that the defect held. A relaxation stops, often at its first step in the second functional, once it is predicted to gain under 4 meV more in the first or 8 meV in the second (16 after its first step), and that gain is counted. One that runs out of steps may have up to 50 meV left. The size correction (after Kumagai and Oba) uses a static permittivity of 17 to 52 by axis. Of the structures in PBEsol, 4 began from random distortions, at a charge of −1. Where PBEsol left other forms near the best there, the lowest few were relaxed in r²SCAN too. Last, at +1, ten in PBEsol began with two of the host's O atoms joined, which led to a lower state at a charge of +1. That stage, with its finds carried to nearby charges, lowered the first supercell's own state by 0.12 eV at +1.", "Only the nearest neighbours are listed, so longer bonds may be left out.", "Every value leaves out spin–orbit coupling, which in r²SCAN narrows the host's gap by 0.02 eV (1%).", "The host was relaxed with its symmetry kept. On a coarser k-mesh that both codes took, VASP's gap with the supercell's PAW files differs from our DFT code's in HSE06 by −0.065 eV (−2.1%), and in DD-RSH-CAM by −0.062 eV (−1.7%). The conduction-band bottom is set by our DFT code's gap, so depths below it from VASP's cells would change by as much against VASP's own.", "DD-RSH-CAM's share of exact exchange comes from the electronic permittivity in r²SCAN, and wasn't made self-consistent. Fitted to the screening in the random-phase approximation on r²SCAN's bands, its inverse range is 1.40 Å⁻¹.", "The search can still miss a lower structure. In 91 settled defects of a random sample, twelve further random starting structures at each charge that they held lowered the least energy at some Fermi level by over 0.1 eV in 11, in r²SCAN's first supercell. The median of those falls was 0.4 eV (17% of the gap), and the largest 1.9 eV. Counting unstable charges too, 27 of 424 states fell by over 0.1 eV. This record's values include no such further random structures.", "At a charge of +1, the search's last stage replaced its earlier state, for a gain of under 0.5 eV. That earlier state could still be the lower in a larger supercell or a hybrid.", "To scale any error here, 0.1 eV is 3.3% of this crystal's gap in HSE06. The tests and other runs of ours that the methods' notes cite mostly used earlier builds of the programs."], "on r²SCAN": ["Aligned by the mean electrostatic potential, HSE06's valence-band top lies 0.37 eV below r²SCAN's, and its conduction-band bottom 0.55 eV above r²SCAN's, whose gap is 2.14 eV with the supercell's settings. Unless it is said below, a deep level stays put while those edges move, so its depth changes by that edge's shift.", "With r²SCAN, VASP also relaxed the states that are stable or nearly so in a larger supercell, of 115 atoms whose images lie 12.2 Å apart, and corrected them likewise. That changed their energies by −0.05 eV at −1. The results include those changes, while the structures are the first cell's. Any other charge takes the change of the nearest one that was repeated. Counting from the valence-band top, the first cell alone gave (0/−1) shallow, under 0.01 eV from the valence-band top by a hydrogen-like model.", "The level (0/−1) is shallow: no deeper state of its hole was found by a search that began in PBEsol, and a hydrogen-like model with a calculated band mass of 0.55 free-electron masses binds it by under 0.01 eV.", "At a charge of −1, it has 12 O at 2.77 to 3.24 Å, where Pb had 8 O at 2.48 to 2.81 Å, and lies 0.3 Å off the site.", "With the Fermi level at the valence-band top, the formation energy is 1.96 eV at a charge of +1. By these runs that charge is never stable, and in a larger cell the defect may not keep it.", "O₂ is taken as no richer than at 1000 K and 1 bar, and all else is at 0 K. With the Fermi level less than 1.95 eV below the conduction-band bottom its energy is below zero, so it would form until it had pushed the Fermi level back.", "In such a compound of Pb and Ti, HSE06's gap may be too wide as well as too narrow, and the levels' depths err with it. The edges' error also passes into the formation energies of charged states, and of those with a shallow or localised carrier.", "The chemical potentials rest on energies at 0 K in r²SCAN, by our DFT code, of the elements, the host and any competing phases, each relaxed within its symmetry and searched for lower magnetic states in small cells. Those phases were picked from lists of known and predicted crystals by earlier calculations and learned potentials' estimates, so one may have been missed. Unmeasured cells that seem to be only the host with a little of the guest weren't counted.", "The potentials depend on a compound of which our lists have no measured structure. If it isn't really so stable, the defect would usually cost less."], "on HSE06": ["Our DFT code then relaxed the perfect cell and three of the defect's structures in HSE06, on the same lattice. The perfect cell's atoms moved by up to 0.04 Å, which gained 0.22 eV, and the defect's structures were given the same moves beforehand. The valence-band top and the gap of 3.12 eV are HSE06's by our DFT code for the crystal's own cell, whose atoms were relaxed likewise, but on a k-mesh and with its symmetry kept. That widened the gap by 0.06 eV.", "At each structure's end our DFT code searched for a lower electronic state, with the net spin free. The atoms were held in that search, so it can miss a state that is lower only once they have moved. For the states that count it found none more than 0.03 eV lower.", "With r²SCAN, VASP also relaxed the states that are stable or nearly so in a larger supercell, of 115 atoms whose images lie 12.2 Å apart, and corrected them likewise. That changed their energies by −0.05 eV at −1. HSE06 wasn't run in that cell, and its energies at those charges are given the same changes. Any other charge takes the change of the nearest one that was repeated.", "As the Fermi level rises through the gap, the defect's charge goes from 0 to −1. (0/−1) is shallow: no deeper state of its hole was found, and a hydrogen-like model with a calculated band mass of 0.55 free-electron masses binds it by under 0.01 eV. No positive state was found to be stable in the gap (though the crossing (+1/−1) lies only 0.29 eV inside the valence band).", "Counting from the valence-band top, the study from r²SCAN's energies, in HSE06's gap of 3.06 eV on r²SCAN's structure, has (0/−1) shallow, under 0.01 eV from the valence-band top by a hydrogen-like model.", "At a charge of −1, it has 12 O at 2.75 to 3.26 Å, where Pb had 8 O at 2.45 to 2.83 Å, and lies 0.3 Å off the site.", "At a charge of +1 it can rearrange, but the best such structure that was found misses being stable by 0.58 eV where it comes nearest: it has 12 O at 2.72 to 3.18 Å, where Pb had 8 O at 2.45 to 2.83 Å, and lies 0.4 Å off the site, and one O atom has moved 1.3 Å towards the defect's site, and two O have formed a bond of 1.45 Å.", "In HSE06 some of the charge is in a band at a charge of 0, so that state is left out.", "The defect's own relaxation in HSE06 gained 0.03 eV at +1 and 0.01 eV at −1.", "These further numbers aren't settled. A state at a charge of 0 isn't counted, since some of the charge is in a band. If it is counted, then by HSE06's own states, at +1, 0 and −1, (0/−1) lies 0.29 eV inside the valence band. The energy of so spread a hole depends on the cell. At its one k-point, the perfect crystal's highest filled level lies 0.53 eV below the valence-band top, and the hole gains up to 0.16 eV by exchange with itself.", "A shallow level's depth isn't the hybrid's own, since the model takes the mass and permittivity that the study in r²SCAN used. In such a compound of Pb and Ti, HSE06's gap may be too wide as well as too narrow, and the levels' depths err with it."], "on DD-RSH-CAM": ["Our DFT code then relaxed the perfect cell and three of the defect's structures in DD-RSH-CAM, on the same lattice. The perfect cell's atoms moved by up to 0.05 Å, which gained 0.43 eV, and the defect's structures were given the same moves beforehand. The valence-band top and the gap of 3.86 eV are DD-RSH-CAM's by our DFT code for the crystal's own cell, whose atoms were relaxed likewise, but on a k-mesh and with its symmetry kept. That widened the gap by 0.10 eV. DD-RSH-CAM's share of exact exchange falls from 100% at short range to 17% at long range, which is the inverse of the crystal's electronic permittivity, and is half way between at 0.3 Å. Where a band edge is made of d levels whose shell isn't full, DD-RSH-CAM's gap can be far too wide: by 1 to 3 eV in the monoxides from MnO to NiO (Liu et al., 2020, J. Phys.: Condens. Matter 32, 015502). In our tests it is 0.7 eV too wide in TiO₂, whose shell is empty, and in LiCoO₂, whose cobalt has no moment, it is 6.5 eV where HSE06 gives 4.2.", "At each structure's end our DFT code searched for a lower electronic state, with the net spin free. The atoms were held in that search, so it can miss a state that is lower only once they have moved. For the states that count it found none more than 0.03 eV lower.", "With r²SCAN, VASP also relaxed the states that are stable or nearly so in a larger supercell, of 115 atoms whose images lie 12.2 Å apart, and corrected them likewise. That changed their energies by −0.05 eV at −1. DD-RSH-CAM wasn't run in that cell, and its energies at those charges are given the same changes. Any other charge takes the change of the nearest one that was repeated.", "As the Fermi level rises through the gap, the defect's charge goes from +1 to −1. (+1/−1) lies 0.05 eV above the valence-band top and 3.81 eV below the conduction-band bottom. It takes more than one electron at once, but there the charge 0 lies 0.05 eV higher by a hydrogen-like estimate, so near that a negative U isn't shown.", "Counting from the valence-band top, the study from r²SCAN's energies, in HSE06's gap of 3.1 eV, has (0/−1) shallow, under 0.01 eV from the valence-band top by a hydrogen-like model.", "At a charge of −1, it has 12 O at 2.74 to 3.28 Å, where Pb had 8 O at 2.44 to 2.84 Å, and lies 0.3 Å off the site. At a charge of +1, it has 12 O at 2.71 to 3.19 Å, where Pb had 8 O at 2.44 to 2.84 Å, and lies 0.4 Å off the site, and one O atom has moved 1.3 Å towards the defect's site, and two O have formed a bond of 1.44 Å.", "In DD-RSH-CAM some of the charge is in a band at a charge of 0, so that state is left out.", "The defect's own relaxation in DD-RSH-CAM gained 0.06 eV at +1 and 0.01 eV at −1.", "A charge of 0 came out stable in r²SCAN, and here its energy is only an estimate, so the level that skips it may be false.", "The level (+1/−1) lies so near the valence-band top that the charge +1 may not be stable.", "This K has no valence electron left to give once the defect's charge is −1, so at +1 the further holes are on the host's atoms."]}, "run_times": ["HSE06 single point, with a search for lower states, in our DFT code (60 atoms): 396 s on 8 vCPUs (AMD EPYC).", "HSE06 relaxation, with a search for lower states, in our DFT code, 4 runs (60 atoms): 192 to 760 s each on 8 vCPUs (AMD EPYC, Intel Xeon).", "HSE06 band edges of the host in our DFT code (5 atoms): 8 s on 16 vCPUs (AMD EPYC).", "HSE06 relaxation of the host's own cell in our DFT code (5 atoms): 46 s on 8 vCPUs (Intel Xeon).", "HSE06 band edges of the host in our DFT code (5 atoms): 23 s on 8 vCPUs (Intel Xeon).", "DD-RSH-CAM single point, with a search for lower states, in our DFT code (60 atoms): 433 s on 8 vCPUs (AMD EPYC).", "DD-RSH-CAM relaxation, with a search for lower states, in our DFT code, 4 runs (60 atoms): 430 to 1,590 s each on 8 vCPUs (AMD EPYC, Intel Xeon).", "DD-RSH-CAM band edges of the host in our DFT code (5 atoms): 13 s on 16 vCPUs (AMD EPYC).", "DD-RSH-CAM relaxation of the host's own cell in our DFT code (5 atoms): 74 s on 8 vCPUs (Intel Xeon).", "DD-RSH-CAM band edges of the host in our DFT code (5 atoms): 29 s on 8 vCPUs (AMD EPYC).", "HSE06 single point of a reference in our DFT code, 2 runs (1 atoms): 16 to 18 s each on 8 vCPUs (AMD EPYC).", "r²SCAN single point, with a search for lower states, in our DFT code, 2 runs (60 atoms): 57 to 67 s each on 8 vCPUs (Intel Xeon).", "r²SCAN single point of a reference in our DFT code, 2 runs (1 atoms): 4 s each on 8 vCPUs (AMD EPYC)."]}